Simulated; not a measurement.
{"formula": "SrCd(SO4)2", "space_group": "P-3", "property": "refractive index and optical absorption", "method": {"name": "r²SCAN by independent particles, moved to HSE06's gap, without excitons, local fields, phonons or spin–orbit coupling", "program": "dft", "known_error": "In our tests on 54 crystals with direct gaps over 1.2 eV, it missed the refractive index measured below the gap by 3% on average, while Abbe numbers were about a quarter too high, and absorption near the edge was often only half the measured."}, "notes": ["The onsets share the error of HSE06's gap. In our tests on 19 crystals other than halides to which it gave over 6 eV, HSE06 missed the measured gap, mostly an edge of absorption, by 0.65 eV on average, and was usually too narrow.", "Coordinates of k are in the reciprocal axes of the conventional cell.", "The remaining notes are on the crystal's structure and ground state.", "The gap in r²SCAN is typically 20 to 30% too narrow, by our tests."], "structure": {"cell": {"a": 5.024, "c": 7.526}, "sites": [["Sr", "1a", 0, 0, 0], ["Cd", "1b", 0, 0, 0.5], ["S", "2d", "1/3", "2/3", 0.2299], ["O", "2d", "1/3", "2/3", 0.0337], ["O", "6g", 0.089, 0.3615, 0.2919]], "relaxed_in": "r²SCAN", "starting_structure": "a calculated one from the Alexandria database"}, "values": {"refractive_index_at_long_wavelengths": 1.63, "electronic_permittivity": 2.66, "refractive_index_at_589_nm": 1.64, "refractive_index_at_589_nm_by_polarisation": {"across c": 1.64, "along c": 1.66}, "birefringence_at_long_wavelengths": 0.025, "birefringence_at_589_nm": 0.027, "abbe_number": 74, "onset_of_direct_absorption_at_1_per_μm_eV": 7.14, "onset_above_band_gap_eV": 0.78, "onset_of_direct_absorption_at_10_per_μm_eV": 7.75, "direct_absorption_at_589_nm_per_μm": 0, "efficiency_of_an_ideal_solar_cell_0.5_μm_thick_by_direct_absorption_percent": 0.0}, "ground_state": {"method": "r²SCAN", "program": "dft", "energy_above_hull_meV_per_atom": 35, "magnetic_order": "none"}, "notes_on_the_results": {"notes": ["Every transition is moved up by 1.23 eV, which makes the least direct gap 6.61 eV, as in HSE06. The band gap in HSE06 is 6.36 eV, and without phonons nothing is absorbed between the two.", "The transition across r²SCAN's least direct gap, at a point near k = (0, 0, 0.09), is weak: its Kane energy 2|p|²/m is 0.13 eV, as a mean over polarisations (0.19 across c and 0.00 along c). That is summed over the 2 transitions within about 0.03 eV of the lowest. The first transition at that point whose mean Kane energy is 1 eV or more lies 1.54 eV higher.", "Direct absorption that is under 1 per μm, but can still matter in a thick piece, begins at the least direct gap of 6.61 eV.", "Some polarisation reaches 1 per μm at 7.07 eV, and at 7.23 eV all of them do, a spread of 0.17 eV. By axis, it is first reached at 7.23 eV across c and 7.07 eV along c.", "Up to 14 eV, the mean ε₂, smoothed by 0.1 eV, has peaks of 1.1 at 8.0 eV, 3.2 at 9.9 eV, 2.9 at 11.1 eV and 3.2 at 12.2 eV."]}, "run_times": {"this_property": ["HSE06 single point with band energies (12 atoms, 36 k-points, bands at 3 k-points): 19 s on 16 vCPUs (Intel Xeon).", "r²SCAN single point with independent-particle optics (12 atoms, 150 k-points, 75-point k-mesh for the optics, 86 bands, k·p interpolation between the k-points): 39 s on 4 vCPUs (Intel Xeon).", "r²SCAN single point with independent-particle optics (12 atoms, 150 k-points, 1 k-point for the optics, 28 empty bands): 16 s on 4 vCPUs (Intel Xeon).", "Together these used 8.7 vCPU-minutes."]}}